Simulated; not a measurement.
{"series": "Exchange of NEtMe in Ta(NEtMe)5 with a co-reactant, in the gas", "what_changes": "the co-reactant", "about": "These values are gathered from the members' own records, and the series may have further members that aren't given here. A pair of members is compared in the methods that have both. The methods disagree on it if two put it in opposite orders, each by more than any stated margin, and it's otherwise too close to tell if one is within that margin. Signs are counted likewise. A percentage is null where the mean size is within the margin. Agreement between methods doesn't show that they're right.", "quantities": [{"quantity": "the reaction's enthalpy at 298 K, in kJ/mol", "methods_and_checks": ["Single points, in Gaussian bases, on PBE0-D3(BJ) structures, with shared vibrational and spin–orbit terms. CCSD(T) is in a triple-zeta basis, with MP2's correction to quadruple zeta. A member may never have been made. The check that follows covers only the members that are marked as within it. On 30 measured exchange enthalpies (nearly all the mean, per ligand, of replacing all of a centre's halides, methyls or hydrides with HF or water), ωB97M-V is off by a mean of 5 kJ/mol (11%), and passes the marks that were set beforehand."], "members": [{"member": "HF, which leaves F on the centre and gives H–NEtMe", "ωB97M-V": -118.2, "PBE0-D3(BJ)": -114.7, "r²SCAN-D4": -125.4, "ωB97M(2)": -110.1}, {"member": "NH3, which leaves NH2 on the centre and gives H–NEtMe", "ωB97M-V": -5.2, "PBE0-D3(BJ)": -7.8, "r²SCAN-D4": -8.0, "ωB97M(2)": -0.6}, {"member": "H2O, which leaves OH on the centre and gives H–NEtMe", "ωB97M-V": -49.2, "PBE0-D3(BJ)": -49.5, "r²SCAN-D4": -56.6, "ωB97M(2)": -44.6}, {"member": "H2S, which leaves SH on the centre and gives H–NEtMe", "ωB97M-V": -33.5, "PBE0-D3(BJ)": -46.1, "r²SCAN-D4": -40.4, "ωB97M(2)": -35.1}], "agreement": {"margin": 4.0, "all methods": {"on_each_member's_sign": {"agree": 3, "disagree": 0, "too_close_to_tell": 1}, "on_each_pair's_order": {"agree": 5, "disagree": 0, "too_close_to_tell": 1}}, "PBE0-D3(BJ) against ωB97M-V": {"on_each_member's_sign": {"agree": 4, "disagree": 0}, "on_each_pair's_order": {"agree": 5, "disagree": 0, "too_close_to_tell": 1}, "mean_difference": -3.0, "mean_absolute_difference_as_percent_of_the_mean_size": 9.2, "mean_absolute_difference_in_changes_between_members_as_percent_of_their_mean_size": 14.3}, "r²SCAN-D4 against ωB97M-V": {"on_each_member's_sign": {"agree": 4, "disagree": 0}, "on_each_pair's_order": {"agree": 6, "disagree": 0}, "mean_difference": -6.08, "mean_absolute_difference_as_percent_of_the_mean_size": 11.8, "mean_absolute_difference_in_changes_between_members_as_percent_of_their_mean_size": 4.0}, "ωB97M(2) against ωB97M-V": {"on_each_member's_sign": {"agree": 3, "disagree": 0, "too_close_to_tell": 1}, "on_each_pair's_order": {"agree": 6, "disagree": 0}, "mean_difference": 3.93, "mean_absolute_difference_as_percent_of_the_mean_size": 9.2, "mean_absolute_difference_in_changes_between_members_as_percent_of_their_mean_size": 8.2}}}, {"quantity": "the saddle point's enthalpy over the separate reactants at 298 K, in kJ/mol", "methods_and_checks": ["Single points, in Gaussian bases, on PBE0-D3(BJ) structures, with shared vibrational and spin–orbit terms. CCSD(T) is in a triple-zeta basis, with MP2's correction to quadruple zeta. A member may never have been made. The check that follows covers only the members that are marked as within it. A check on 9 measured activation energies (of β-hydride elimination from alkyls of B, Al and Ga, and of the decay of SiH4, Si2H6 and GeH4) missed its marks, as only 5 gave a saddle in PBE0. With ωB97M-V added for such saddles, 9 of the same cases give one, and ωB97M-V is off by a mean of 10 kJ/mol (6.3%), and most on Si2H6, whose saddle lies under its products. Its changes between like molecules are 83% off, and too few are clear for a verdict. Any complex of the two reactants isn't calculated here. Where a Lewis acid meets a base such as NH3 or H2O, the barrier from their complex can be higher by 100 kJ/mol or more."], "members": [{"member": "HF, which leaves F on the centre and gives H–NEtMe", "note": "The saddle lies below the separate reactants, which first bind to each other.", "ωB97M-V": -21.0, "PBE0-D3(BJ)": -22.5, "r²SCAN-D4": -32.5, "ωB97M(2)": -20.4}, {"member": "NH3, which leaves NH2 on the centre and gives H–NEtMe", "ωB97M-V": 24.2, "PBE0-D3(BJ)": 21.9, "r²SCAN-D4": 18.9, "ωB97M(2)": 24.9}, {"member": "H2O, which leaves OH on the centre and gives H–NEtMe", "note": "The saddle lies below the separate reactants, which first bind to each other.", "ωB97M-V": -8.0, "PBE0-D3(BJ)": -6.3, "r²SCAN-D4": -15.4, "ωB97M(2)": -7.2}, {"member": "H2S, which leaves SH on the centre and gives H–NEtMe", "ωB97M-V": 23.6, "PBE0-D3(BJ)": 13.3, "r²SCAN-D4": 10.4, "ωB97M(2)": 21.6}], "agreement": {"margin": 4.0, "all methods": {"on_each_member's_sign": {"agree": 4, "disagree": 0}, "on_each_pair's_order": {"agree": 5, "disagree": 0, "too_close_to_tell": 1}}, "PBE0-D3(BJ) against ωB97M-V": {"on_each_member's_sign": {"agree": 4, "disagree": 0}, "on_each_pair's_order": {"agree": 5, "disagree": 0, "too_close_to_tell": 1}, "mean_difference": -3.1, "mean_absolute_difference_as_percent_of_the_mean_size": 20.6, "mean_absolute_difference_in_changes_between_members_as_percent_of_their_mean_size": 22.0}, "r²SCAN-D4 against ωB97M-V": {"on_each_member's_sign": {"agree": 4, "disagree": 0}, "on_each_pair's_order": {"agree": 5, "disagree": 0, "too_close_to_tell": 1}, "mean_difference": -9.35, "mean_absolute_difference_as_percent_of_the_mean_size": 48.7, "mean_absolute_difference_in_changes_between_members_as_percent_of_their_mean_size": 16.6}, "ωB97M(2) against ωB97M-V": {"on_each_member's_sign": {"agree": 4, "disagree": 0}, "on_each_pair's_order": {"agree": 5, "disagree": 0, "too_close_to_tell": 1}, "mean_difference": 0.025, "mean_absolute_difference_as_percent_of_the_mean_size": 5.3, "mean_absolute_difference_in_changes_between_members_as_percent_of_their_mean_size": 5.1}}}]}